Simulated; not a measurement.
{"material": "amorphous Zr₀.₆Ga₀.₄O₁.₈ on 4H-SiC", "family": "amorphous insulators on GaN and silicon carbide", "design": {"channel": "4H-SiC", "host": "Zr", "guest": "Ga", "share": 0.4, "nitrogen": 0}, "what": "one periodic stack of amorphous Zr₀.₆Ga₀.₄O₁.₈ and 4H-SiC(0001), with two interfaces", "formula": "Ga14Zr21C120H24O75Si120", "method": "Quenched from the melt with the learned potential PET-MAD, and partly relaxed in r²SCAN with the channel's inner planes held. The barriers use this stack's line-up, HSE06 edges for the channel, and dielectric-dependent PBE0 edges for the vibrating glass. The channel is two mirrored halves, whose backs are capped with hydrogen and face each other across a gap.", "check_against_measurements": {"summary": "Barriers for holes were compared with 18 photoemission values from three groups, mostly of simple oxides on GaN. A change of insulator within one group's values was 0.63 eV off, against 1.03 eV for predicting no change, but among the metal oxides alone it was hardly better than predicting no change. Barriers for electrons failed the same check (1.6 eV off, no better than no change), and oxynitrides, the interface's own dipole and the other properties are unchecked.", "properties": {"barrier for holes": {"bar": "missed, with an error in a change of 0.63 eV, where 0.5 was allowed and predicting no change gives 1.03", "least_change_taken_as_resolved": "0.65 eV"}}, "failed": {"barrier for electrons": "an error in a change of 1.63 eV, against a bar of 0.50 and 1.60 for predicting no change"}}, "known_limit": "Against 12 measured cases on GaN and SiC, ten of this method's conduction edges were within about 0.8 eV, as often high as low. MgO's was about 3 eV too low, and that of an oxide of Al and Ti 1.5 eV too high. So a change in the barrier for electrons between insulators was no better than predicting none.", "caveats": ["By our own rule, a cell is partly crystallised if its cations' strongest Bragg peak is over half a perfect crystal's. Glassy ones have 0.15 to 0.4 of it, and some lie between.", "The hybrid's gaps of these glasses can miss those of real films by about 2 eV either way. Silica's is 9.9 eV against a measured 8.9 (Afanas'ev and Stesmans, 2000), and MgO's barriers on GaN are 2.3 eV for holes and 0.1 for electrons, against a measured 1.2 and 2.8 (Supardan and colleagues, 2019)."], "quench_ps": 13.8, "partly_crystallised": false, "strongest_bragg_peak_of_the_cations": 0.254, "barriers_ev": {"electrons": 0.24, "holes": 2.149}, "r2scan_gap_at_one_k_point_ev": 2.751, "largest_force_left_ev_angstrom": 0.05, "structure_from_learned_potential": {"lattice_angstrom": [[9.228, 5.328, 0.0], [-9.228, 5.328, 0.0], [0.0, 0.0, 43.584]], "sites_fractional": [["Si", 0.9999, 0.5017, 0.6297], ["Si", 0.1673, 0.8353, 0.6296], ["Si", 0.9992, 0.9985, 0.6295], ["Si", 0.1698, 0.334, 0.6292], ["Si", 0.3328, 0.6608, 0.6312], ["Si", 0.3363, 0.166, 0.6303], ["Si", 0.5015, 0.4962, 0.6286], ["Si", 0.6646, 0.831, 0.6287], ["Si", 0.5013, 0.9982, 0.629], ["Si", 0.6687, 0.3338, 0.6278], ["Si", 0.8322, 0.6676, 0.6284], ["Si", 0.8348, 0.1651, 0.6273], ["C", 0.1683, 0.6672, 0.616], ["C", 0.3352, 0.0006, 0.615], ["C", 0.1678, 0.165, 0.6158], ["C", 0.3348, 0.498, 0.6147], ["C", 0.4976, 0.8297, 0.6152], ["C", 0.5004, 0.3297, 0.6142], ["C", 0.6653, 0.6652, 0.6141], ["C", 0.8337, 0.9978, 0.6142], ["C", 0.6681, 0.1662, 0.6142], ["C", 0.8341, 0.5011, 0.6144], ["C", 0.0003, 0.8339, 0.6145], ["C", 0.0023, 0.3345, 0.6149], ["Si", 0.1672, 0.6669, 0.5719], ["Si", 0.3337, 0.0003, 0.5715], ["Si", 0.1669, 0.1662, 0.5716], ["Si", 0.3335, 0.4999, 0.5714], ["Si", 0.499, 0.8322, 0.5715], ["Si", 0.4996, 0.3323, 0.571], ["Si", 0.6662, 0.6664, 0.571], ["Si", 0.8335, 0.9993, 0.5709], ["Si", 0.6667, 0.1665, 0.5709], ["Si", 0.8336, 0.5004, 0.571], ["Si", 1.0, 0.8336, 0.5712], ["Si", 0.0007, 0.3339, 0.5713], ["C", 0.1667, 0.5, 0.5567], ["C", 0.3333, 0.8333, 0.5567], ["C", 0.1667, 1.0, 0.5567], ["C", 0.3333, 0.3333, 0.5567], ["C", 0.5, 0.6667, 0.5567], ["C", 0.5, 0.1667, 0.5567], ["C", 0.6667, 0.5, 0.5567], ["C", 0.8333, 0.8333, 0.5567], ["C", 0.6667, 1.0, 0.5567], ["C", 0.8333, 0.3333, 0.5567], ["C", 0.0, 0.6667, 0.5567], ["C", 0.0, 0.1667, 0.5567], ["Si", 0.1667, 0.5, 0.5132], ["Si", 0.3333, 0.8333, 0.5132], ["Si", 0.1667, 1.0, 0.5132], ["Si", 0.3333, 0.3333, 0.5132], ["Si", 0.5, 0.6667, 0.5132], ["Si", 0.5, 0.1667, 0.5132], ["Si", 0.6667, 0.5, 0.5132], ["Si", 0.8333, 0.8333, 0.5132], ["Si", 0.6667, 1.0, 0.5132], ["Si", 0.8333, 0.3333, 0.5132], ["Si", 0.0, 0.6667, 0.5132], ["Si", 0.0, 0.1667, 0.5132], ["C", 0.1667, 0.6667, 0.4988], ["C", 0.3333, 0.0, 0.4988], ["C", 0.1667, 0.1667, 0.4988], ["C", 0.3333, 0.5, 0.4988], ["C", 0.5, 0.8333, 0.4988], ["C", 0.5, 0.3333, 0.4988], ["C", 0.6667, 0.6667, 0.4988], ["C", 0.8333, 0.0, 0.4988], ["C", 0.6667, 0.1667, 0.4988], ["C", 0.8333, 0.5, 0.4988], ["C", 0.0, 0.8333, 0.4988], ["C", 0.0, 0.3333, 0.4988], ["Si", 0.1667, 0.6667, 0.4554], ["Si", 0.3333, 0.0, 0.4554], ["Si", 0.1667, 0.1667, 0.4554], ["Si", 0.3333, 0.5, 0.4554], ["Si", 0.5, 0.8333, 0.4554], ["Si", 0.5, 0.3333, 0.4554], ["Si", 0.6667, 0.6667, 0.4554], ["Si", 0.8333, 0.0, 0.4554], ["Si", 0.6667, 0.1667, 0.4554], ["Si", 0.8333, 0.5, 0.4554], ["Si", 0.0, 0.8333, 0.4554], ["Si", 0.0, 0.3333, 0.4554], ["C", 1.0, 0.5, 0.4411], ["C", 0.1667, 0.8333, 0.4411], ["C", 0.0, 0.0, 0.4411], ["C", 0.1667, 0.3333, 0.4411], ["C", 0.3333, 0.6667, 0.4411], ["C", 0.3333, 0.1667, 0.4411], ["C", 0.5, 0.5, 0.4411], ["C", 0.6667, 0.8333, 0.4411], ["C", 0.5, 1.0, 0.4411], ["C", 0.6667, 0.3333, 0.4411], ["C", 0.8333, 0.6667, 0.4411], ["C", 0.8333, 0.1667, 0.4411], ["Si", 1.0, 0.5, 0.3977], ["Si", 0.1667, 0.8333, 0.3977], ["Si", 0.0, 0.0, 0.3977], ["Si", 0.1667, 0.3333, 0.3977], ["Si", 0.3333, 0.6667, 0.3977], ["Si", 0.3333, 0.1667, 0.3977], ["Si", 0.5, 0.5, 0.3977], ["Si", 0.6667, 0.8333, 0.3977], ["Si", 0.5, 1.0, 0.3977], ["Si", 0.6667, 0.3333, 0.3977], ["Si", 0.8333, 0.6667, 0.3977], ["Si", 0.8333, 0.1667, 0.3977], ["C", 0.1667, 0.6667, 0.3832], ["C", 0.3333, 0.0, 0.3832], ["C", 0.1667, 0.1667, 0.3832], ["C", 0.3333, 0.5, 0.3832], ["C", 0.5, 0.8333, 0.3832], ["C", 0.5, 0.3333, 0.3832], ["C", 0.6667, 0.6667, 0.3832], ["C", 0.8333, 0.0, 0.3832], ["C", 0.6667, 0.1667, 0.3832], ["C", 0.8333, 0.5, 0.3832], ["C", 0.0, 0.8333, 0.3832], ["C", 0.0, 0.3333, 0.3832], ["H", 0.1667, 0.6667, 0.3587], ["H", 0.3333, 0.0, 0.3587], ["H", 0.1667, 0.1667, 0.3587], ["H", 0.3333, 0.5, 0.3587], ["H", 0.5, 0.8333, 0.3587], ["H", 0.5, 0.3333, 0.3587], ["H", 0.6667, 0.6667, 0.3587], ["H", 0.8333, 0.0, 0.3587], ["H", 0.6667, 0.1667, 0.3587], ["H", 0.8333, 0.5, 0.3587], ["H", 0.0, 0.8333, 0.3587], ["H", 0.0, 0.3333, 0.3587], ["Si", 0.9983, 0.5055, 0.9991], ["Si", 0.1672, 0.844, 0.9977], ["Si", 0.9967, 0.0032, 0.0015], ["Si", 0.1633, 0.3404, 0.9979], ["Si", 0.3321, 0.6679, 0.9993], ["Si", 0.3316, 0.1713, 0.999], ["Si", 0.4995, 0.5019, 0.0014], ["Si", 0.6641, 0.8352, 0.0023], ["Si", 0.4993, 0.0037, 0.9992], ["Si", 0.6619, 0.3306, 0.0001], ["Si", 0.832, 0.6689, 0.0023], ["Si", 0.829, 0.1685, 0.9986], ["C", 0.1666, 0.6733, 0.0126], ["C", 0.3329, 0.0051, 0.0136], ["C", 0.1645, 0.1715, 0.0131], ["C", 0.3317, 0.5019, 0.0143], ["C", 0.4969, 0.8349, 0.0142], ["C", 0.4977, 0.3346, 0.0145], ["C", 0.6654, 0.6686, 0.0158], ["C", 0.8312, 0.003, 0.0147], ["C", 0.665, 0.1677, 0.0148], ["C", 0.8304, 0.5003, 0.014], ["C", 0.9999, 0.8372, 0.0149], ["C", 0.9967, 0.3369, 0.0133], ["Si", 0.1669, 0.6682, 0.0569], ["Si", 0.3332, 0.0009, 0.0572], ["Si", 0.1666, 0.168, 0.0572], ["Si", 0.3326, 0.5001, 0.0576], ["Si", 0.499, 0.8335, 0.0577], ["Si", 0.4993, 0.3329, 0.0578], ["Si", 0.6663, 0.6668, 0.0586], ["Si", 0.8331, 0.0009, 0.058], ["Si", 0.6665, 0.1668, 0.0577], ["Si", 0.8329, 0.4994, 0.0577], ["Si", 0.0007, 0.8342, 0.058], ["Si", 0.9993, 0.334, 0.057], ["C", 0.1667, 0.5, 0.0721], ["C", 0.3333, 0.8333, 0.0721], ["C", 0.1667, 1.0, 0.0721], ["C", 0.3333, 0.3333, 0.0721], ["C", 0.5, 0.6667, 0.0721], ["C", 0.5, 0.1667, 0.0721], ["C", 0.6667, 0.5, 0.0721], ["C", 0.8333, 0.8333, 0.0721], ["C", 0.6667, 1.0, 0.0721], ["C", 0.8333, 0.3333, 0.0721], ["C", 0.0, 0.6667, 0.0721], ["C", 0.0, 0.1667, 0.0721], ["Si", 0.1667, 0.5, 0.1155], ["Si", 0.3333, 0.8333, 0.1155], ["Si", 0.1667, 1.0, 0.1155], ["Si", 0.3333, 0.3333, 0.1155], ["Si", 0.5, 0.6667, 0.1155], ["Si", 0.5, 0.1667, 0.1155], ["Si", 0.6667, 0.5, 0.1155], ["Si", 0.8333, 0.8333, 0.1155], ["Si", 0.6667, 1.0, 0.1155], ["Si", 0.8333, 0.3333, 0.1155], ["Si", 0.0, 0.6667, 0.1155], ["Si", 0.0, 0.1667, 0.1155], ["C", 0.1667, 0.6667, 0.13], ["C", 0.3333, 0.0, 0.13], ["C", 0.1667, 0.1667, 0.13], ["C", 0.3333, 0.5, 0.13], ["C", 0.5, 0.8333, 0.13], ["C", 0.5, 0.3333, 0.13], ["C", 0.6667, 0.6667, 0.13], ["C", 0.8333, 0.0, 0.13], ["C", 0.6667, 0.1667, 0.13], ["C", 0.8333, 0.5, 0.13], ["C", 0.0, 0.8333, 0.13], ["C", 0.0, 0.3333, 0.13], ["Si", 0.1667, 0.6667, 0.1733], ["Si", 0.3333, 0.0, 0.1733], ["Si", 0.1667, 0.1667, 0.1733], ["Si", 0.3333, 0.5, 0.1733], ["Si", 0.5, 0.8333, 0.1733], ["Si", 0.5, 0.3333, 0.1733], ["Si", 0.6667, 0.6667, 0.1733], ["Si", 0.8333, 0.0, 0.1733], ["Si", 0.6667, 0.1667, 0.1733], ["Si", 0.8333, 0.5, 0.1733], ["Si", 0.0, 0.8333, 0.1733], ["Si", 0.0, 0.3333, 0.1733], ["C", 1.0, 0.5, 0.1876], ["C", 0.1667, 0.8333, 0.1876], ["C", 0.0, 0.0, 0.1876], ["C", 0.1667, 0.3333, 0.1876], ["C", 0.3333, 0.6667, 0.1876], ["C", 0.3333, 0.1667, 0.1876], ["C", 0.5, 0.5, 0.1876], ["C", 0.6667, 0.8333, 0.1876], ["C", 0.5, 1.0, 0.1876], ["C", 0.6667, 0.3333, 0.1876], ["C", 0.8333, 0.6667, 0.1876], ["C", 0.8333, 0.1667, 0.1876], ["Si", 1.0, 0.5, 0.2311], ["Si", 0.1667, 0.8333, 0.2311], ["Si", 0.0, 0.0, 0.2311], ["Si", 0.1667, 0.3333, 0.2311], ["Si", 0.3333, 0.6667, 0.2311], ["Si", 0.3333, 0.1667, 0.2311], ["Si", 0.5, 0.5, 0.2311], ["Si", 0.6667, 0.8333, 0.2311], ["Si", 0.5, 1.0, 0.2311], ["Si", 0.6667, 0.3333, 0.2311], ["Si", 0.8333, 0.6667, 0.2311], ["Si", 0.8333, 0.1667, 0.2311], ["C", 0.1667, 0.6667, 0.2456], ["C", 0.3333, 0.0, 0.2456], ["C", 0.1667, 0.1667, 0.2456], ["C", 0.3333, 0.5, 0.2456], ["C", 0.5, 0.8333, 0.2456], ["C", 0.5, 0.3333, 0.2456], ["C", 0.6667, 0.6667, 0.2456], ["C", 0.8333, 0.0, 0.2456], ["C", 0.6667, 0.1667, 0.2456], ["C", 0.8333, 0.5, 0.2456], ["C", 0.0, 0.8333, 0.2456], ["C", 0.0, 0.3333, 0.2456], ["H", 0.1667, 0.6667, 0.2701], ["H", 0.3333, 0.0, 0.2701], ["H", 0.1667, 0.1667, 0.2701], ["H", 0.3333, 0.5, 0.2701], ["H", 0.5, 0.8333, 0.2701], ["H", 0.5, 0.3333, 0.2701], ["H", 0.6667, 0.6667, 0.2701], ["H", 0.8333, 0.0, 0.2701], ["H", 0.6667, 0.1667, 0.2701], ["H", 0.8333, 0.5, 0.2701], ["H", 0.0, 0.8333, 0.2701], ["H", 0.0, 0.3333, 0.2701], ["O", 0.1366, 0.3911, 0.7233], ["O", 0.3459, 0.6237, 0.9026], ["O", 0.7096, 0.7332, 0.7386], ["Zr", 0.6628, 0.0846, 0.6988], ["O", 0.701, 0.7672, 0.9116], ["O", 0.8282, 0.6786, 0.6658], ["O", 0.847, 0.6241, 0.8579], ["O", 0.1635, 0.8715, 0.9605], ["O", 0.1503, 0.2612, 0.7852], ["O", 0.1351, 0.742, 0.8377], ["Zr", 0.7996, 0.408, 0.8807], ["Zr", 0.8139, 0.8183, 0.6945], ["O", 0.9827, 0.8216, 0.7205], ["O", 0.3746, 0.6632, 0.7324], ["Zr", 0.1422, 0.0133, 0.9301], ["O", 0.3663, 0.1643, 0.7903], ["Ga", 0.9922, 0.4012, 0.7452], ["Ga", 0.7071, 0.9199, 0.7538], ["O", 0.3416, 0.169, 0.6692], ["O", 0.145, 0.3511, 0.8962], ["O", 0.5918, 0.2373, 0.9032], ["O", 0.2443, 0.4842, 0.8374], ["Ga", 0.3204, 0.1593, 0.8616], ["O", 0.6603, 0.316, 0.8416], ["Zr", 0.1855, 0.9888, 0.7005], ["Zr", 0.2038, 0.9312, 0.8103], ["O", 0.4512, 0.4777, 0.7859], ["O", 0.8347, 0.2387, 0.8966], ["O", 0.0874, 0.9918, 0.7811], ["Zr", 0.1484, 0.4894, 0.9265], ["O", 0.0019, 0.5225, 0.9613], ["O", 0.1457, 0.0552, 0.8403], ["Zr", 0.4691, 0.0916, 0.7561], ["O", 0.8147, 0.1576, 0.9615], ["O", 0.508, 0.5056, 0.9635], ["Zr", 0.999, 0.08, 0.8121], ["O", 0.5796, 0.982, 0.7405], ["O", 0.3436, 0.8967, 0.7841], ["O", 0.5786, 0.1998, 0.7164], ["Zr", 0.5015, 0.6581, 0.934], ["O", 0.8365, 0.1585, 0.6651], ["Ga", 0.2167, 0.1669, 0.7598], ["O", 0.6727, 0.8339, 0.6662], ["Zr", 0.7967, 0.2461, 0.8164], ["O", 0.4269, 0.776, 0.8433], ["Zr", 0.657, 0.1172, 0.929], ["O", 0.7428, 0.4959, 0.7194], ["Ga", 0.2686, 0.446, 0.7968], ["O", 0.6498, 0.0352, 0.8357], ["O", 0.3302, 0.6426, 0.6683], ["Zr", 0.5079, 0.3423, 0.6987], ["O", 0.6652, 0.8241, 0.9645], ["O", 0.9874, 0.9972, 0.9628], ["Ga", 0.8382, 0.4379, 0.6921], ["O", 0.3275, 0.1794, 0.9608], ["O", 0.3699, 0.0241, 0.8483], ["Zr", 0.8327, 0.7859, 0.8758], ["O", 0.8056, 0.016, 0.7891], ["O", 0.8608, 0.2903, 0.7139], ["O", 0.0084, 0.541, 0.9041], ["O", 0.9921, 0.5025, 0.6671], ["O", 0.5022, 0.4783, 0.6656], ["Zr", 0.876, 0.6542, 0.7515], ["Ga", 0.49, 0.961, 0.8627], ["Ga", 0.8308, 0.8327, 0.944], ["O", 0.9512, 0.1953, 0.8413], ["O", 0.0292, 0.7291, 0.7867], ["O", 0.5151, 0.0025, 0.6662], ["O", 0.1588, 0.3597, 0.961], ["O", 0.2287, 0.5949, 0.7876], ["O", 0.4358, 0.467, 0.7208], ["O", 0.171, 0.3326, 0.6673], ["Ga", 0.2396, 0.6558, 0.829], ["O", 0.995, 1.0, 0.6686], ["Ga", 0.9259, 0.613, 0.9334], ["O", 0.8126, 0.0079, 0.7163], ["Ga", 0.3078, 0.5165, 0.699], ["O", 0.1062, 0.1174, 0.7221], ["O", 0.5062, 0.0081, 0.9622], ["Zr", 0.4065, 0.5238, 0.8673], ["O", 0.566, 0.7692, 0.781], ["O", 0.0311, 0.5897, 0.7375], ["O", 0.8355, 0.6775, 0.9645], ["O", 0.3586, 0.1855, 0.7319], ["Ga", 0.5075, 0.6102, 0.7522], ["Ga", 0.976, 0.1913, 0.884], ["O", 0.9788, 0.0257, 0.8986], ["O", 0.4177, 0.348, 0.8464], ["Zr", 0.5566, 0.3566, 0.8075], ["Zr", 0.5114, 0.3335, 0.9302], ["O", 0.5562, 0.9516, 0.9004], ["O", 0.9295, 0.33, 0.7819], ["O", 0.7554, 0.538, 0.7922], ["O", 0.6068, 0.678, 0.8541], ["O", 0.4726, 0.4772, 0.9074], ["O", 0.3076, 0.1563, 0.9036], ["O", 0.2865, 0.9138, 0.7276], ["O", 0.6453, 0.3161, 0.9627], ["O", 0.9753, 0.8019, 0.9151], ["Zr", 0.2491, 0.7317, 0.7511], ["Zr", 0.6381, 0.8457, 0.8228], ["O", 0.3378, 0.657, 0.9613], ["O", 0.1679, 0.8579, 0.6664], ["O", 0.8469, 0.8923, 0.8368], ["O", 0.6718, 0.3384, 0.6661], ["Zr", 0.0081, 0.202, 0.6979], ["Ga", 0.9325, 0.6067, 0.8214], ["O", 0.7423, 0.5048, 0.9143], ["O", 0.6316, 0.2307, 0.785], ["O", 0.9283, 0.4425, 0.8383]]}, "structure_after_r2scan": {"lattice_angstrom": [[9.228, 5.328, 0.0], [-9.228, 5.328, 0.0], [0.0, 0.0, 43.584]], "sites_fractional": [["Si", 0.0, 0.5004, 0.6295], ["Si", 0.1675, 0.8337, 0.6292], ["Si", 0.9995, 0.9973, 0.6292], ["Si", 0.1692, 0.3324, 0.6287], ["Si", 0.333, 0.6593, 0.6311], ["Si", 0.3362, 0.1644, 0.6299], ["Si", 0.5007, 0.4946, 0.6286], ["Si", 0.6652, 0.8301, 0.6287], ["Si", 0.5017, 0.997, 0.6289], ["Si", 0.6691, 0.3329, 0.6275], ["Si", 0.8323, 0.6662, 0.6281], ["Si", 0.835, 0.1639, 0.6273], ["C", 0.1686, 0.6659, 0.6159], ["C", 0.3356, 0.9992, 0.6149], ["C", 0.1679, 0.1639, 0.6156], ["C", 0.3346, 0.4967, 0.6145], ["C", 0.4981, 0.8287, 0.6153], ["C", 0.5006, 0.3289, 0.6142], ["C", 0.6649, 0.6639, 0.6142], ["C", 0.8338, 0.9969, 0.6141], ["C", 0.6684, 0.1653, 0.6142], ["C", 0.8343, 0.5001, 0.6142], ["C", 0.0004, 0.8325, 0.6144], ["C", 0.002, 0.3332, 0.6148], ["Si", 0.1673, 0.6666, 0.5719], ["Si", 0.3339, 0.0001, 0.5714], ["Si", 0.1669, 0.1659, 0.5715], ["Si", 0.3336, 0.4997, 0.5713], ["Si", 0.4991, 0.8319, 0.5716], ["Si", 0.4997, 0.3321, 0.571], ["Si", 0.6659, 0.6661, 0.5711], ["Si", 0.8335, 0.9991, 0.5709], ["Si", 0.6668, 0.1664, 0.5709], ["Si", 0.8336, 0.5002, 0.571], ["Si", 0.9999, 0.8333, 0.5711], ["Si", 0.0005, 0.3337, 0.5712], ["C", 0.1667, 0.5, 0.5567], ["C", 0.3333, 0.8333, 0.5567], ["C", 0.1667, 1.0, 0.5567], ["C", 0.3333, 0.3333, 0.5567], ["C", 0.5, 0.6667, 0.5567], ["C", 0.5, 0.1667, 0.5567], ["C", 0.6667, 0.5, 0.5567], ["C", 0.8333, 0.8333, 0.5567], ["C", 0.6667, 1.0, 0.5567], ["C", 0.8333, 0.3333, 0.5567], ["C", 0.0, 0.6667, 0.5567], ["C", 0.0, 0.1667, 0.5567], ["Si", 0.1667, 0.5, 0.5132], ["Si", 0.3333, 0.8333, 0.5132], ["Si", 0.1667, 1.0, 0.5132], ["Si", 0.3333, 0.3333, 0.5132], ["Si", 0.5, 0.6667, 0.5132], ["Si", 0.5, 0.1667, 0.5132], ["Si", 0.6667, 0.5, 0.5132], ["Si", 0.8333, 0.8333, 0.5132], ["Si", 0.6667, 1.0, 0.5132], ["Si", 0.8333, 0.3333, 0.5132], ["Si", 0.0, 0.6667, 0.5132], ["Si", 0.0, 0.1667, 0.5132], ["C", 0.1667, 0.6667, 0.4988], ["C", 0.3333, 0.0, 0.4988], ["C", 0.1667, 0.1667, 0.4988], ["C", 0.3333, 0.5, 0.4988], ["C", 0.5, 0.8333, 0.4988], ["C", 0.5, 0.3333, 0.4988], ["C", 0.6667, 0.6667, 0.4988], ["C", 0.8333, 0.0, 0.4988], ["C", 0.6667, 0.1667, 0.4988], ["C", 0.8333, 0.5, 0.4988], ["C", 0.0, 0.8333, 0.4988], ["C", 0.0, 0.3333, 0.4988], ["Si", 0.1667, 0.6667, 0.4554], ["Si", 0.3333, 0.0, 0.4554], ["Si", 0.1667, 0.1667, 0.4554], ["Si", 0.3333, 0.5, 0.4554], ["Si", 0.5, 0.8333, 0.4554], ["Si", 0.5, 0.3333, 0.4554], ["Si", 0.6667, 0.6667, 0.4554], ["Si", 0.8333, 0.0, 0.4554], ["Si", 0.6667, 0.1667, 0.4554], ["Si", 0.8333, 0.5, 0.4554], ["Si", 0.0, 0.8333, 0.4554], ["Si", 0.0, 0.3333, 0.4554], ["C", 1.0, 0.5, 0.4411], ["C", 0.1667, 0.8333, 0.4411], ["C", 0.0, 0.0, 0.4411], ["C", 0.1667, 0.3333, 0.4411], ["C", 0.3333, 0.6667, 0.4411], ["C", 0.3333, 0.1667, 0.4411], ["C", 0.5, 0.5, 0.4411], ["C", 0.6667, 0.8333, 0.4411], ["C", 0.5, 1.0, 0.4411], ["C", 0.6667, 0.3333, 0.4411], ["C", 0.8333, 0.6667, 0.4411], ["C", 0.8333, 0.1667, 0.4411], ["Si", 1.0, 0.5, 0.3977], ["Si", 0.1667, 0.8333, 0.3977], ["Si", 0.0, 0.0, 0.3977], ["Si", 0.1667, 0.3333, 0.3977], ["Si", 0.3333, 0.6667, 0.3977], ["Si", 0.3333, 0.1667, 0.3977], ["Si", 0.5, 0.5, 0.3977], ["Si", 0.6667, 0.8333, 0.3977], ["Si", 0.5, 1.0, 0.3977], ["Si", 0.6667, 0.3333, 0.3977], ["Si", 0.8333, 0.6667, 0.3977], ["Si", 0.8333, 0.1667, 0.3977], ["C", 0.1667, 0.6667, 0.3832], ["C", 0.3333, 0.0, 0.3832], ["C", 0.1667, 0.1667, 0.3832], ["C", 0.3333, 0.5, 0.3832], ["C", 0.5, 0.8333, 0.3832], ["C", 0.5, 0.3333, 0.3832], ["C", 0.6667, 0.6667, 0.3832], ["C", 0.8333, 0.0, 0.3832], ["C", 0.6667, 0.1667, 0.3832], ["C", 0.8333, 0.5, 0.3832], ["C", 0.0, 0.8333, 0.3832], ["C", 0.0, 0.3333, 0.3832], ["H", 0.1667, 0.6667, 0.3587], ["H", 0.3333, 0.0, 0.3587], ["H", 0.1667, 0.1667, 0.3587], ["H", 0.3333, 0.5, 0.3587], ["H", 0.5, 0.8333, 0.3587], ["H", 0.5, 0.3333, 0.3587], ["H", 0.6667, 0.6667, 0.3587], ["H", 0.8333, 0.0, 0.3587], ["H", 0.6667, 0.1667, 0.3587], ["H", 0.8333, 0.5, 0.3587], ["H", 0.0, 0.8333, 0.3587], ["H", 0.0, 0.3333, 0.3587], ["Si", 0.999, 0.5042, 0.9991], ["Si", 0.1676, 0.8418, 0.998], ["Si", 0.9976, 0.0019, 0.0015], ["Si", 0.1635, 0.3388, 0.9981], ["Si", 0.333, 0.6664, 0.9992], ["Si", 0.332, 0.1698, 0.9991], ["Si", 0.5002, 0.5007, 0.0015], ["Si", 0.6648, 0.8342, 0.0021], ["Si", 0.4997, 0.0024, 0.9992], ["Si", 0.6627, 0.3297, 0.0001], ["Si", 0.8327, 0.6681, 0.0021], ["Si", 0.8297, 0.1672, 0.9986], ["C", 0.1675, 0.6718, 0.0125], ["C", 0.3336, 0.0038, 0.0136], ["C", 0.165, 0.1703, 0.0131], ["C", 0.3323, 0.5006, 0.0143], ["C", 0.4976, 0.8339, 0.014], ["C", 0.4983, 0.3336, 0.0145], ["C", 0.666, 0.6678, 0.0156], ["C", 0.8319, 0.0019, 0.0145], ["C", 0.6656, 0.1667, 0.0147], ["C", 0.831, 0.4996, 0.0139], ["C", 0.0002, 0.836, 0.0148], ["C", 0.997, 0.3356, 0.0133], ["Si", 0.1672, 0.668, 0.0569], ["Si", 0.3334, 0.0007, 0.0572], ["Si", 0.1665, 0.1676, 0.0572], ["Si", 0.3327, 0.4998, 0.0575], ["Si", 0.4991, 0.8333, 0.0576], ["Si", 0.4993, 0.3327, 0.0578], ["Si", 0.6664, 0.6666, 0.0584], ["Si", 0.8331, 0.0006, 0.0579], ["Si", 0.6666, 0.1666, 0.0576], ["Si", 0.8329, 0.4992, 0.0576], ["Si", 0.0006, 0.8339, 0.0579], ["Si", 0.9992, 0.3336, 0.057], ["C", 0.1667, 0.5, 0.0721], ["C", 0.3333, 0.8333, 0.0721], ["C", 0.1667, 1.0, 0.0721], ["C", 0.3333, 0.3333, 0.0721], ["C", 0.5, 0.6667, 0.0721], ["C", 0.5, 0.1667, 0.0721], ["C", 0.6667, 0.5, 0.0721], ["C", 0.8333, 0.8333, 0.0721], ["C", 0.6667, 1.0, 0.0721], ["C", 0.8333, 0.3333, 0.0721], ["C", 0.0, 0.6667, 0.0721], ["C", 0.0, 0.1667, 0.0721], ["Si", 0.1667, 0.5, 0.1155], ["Si", 0.3333, 0.8333, 0.1155], ["Si", 0.1667, 1.0, 0.1155], ["Si", 0.3333, 0.3333, 0.1155], ["Si", 0.5, 0.6667, 0.1155], ["Si", 0.5, 0.1667, 0.1155], ["Si", 0.6667, 0.5, 0.1155], ["Si", 0.8333, 0.8333, 0.1155], ["Si", 0.6667, 1.0, 0.1155], ["Si", 0.8333, 0.3333, 0.1155], ["Si", 0.0, 0.6667, 0.1155], ["Si", 0.0, 0.1667, 0.1155], ["C", 0.1667, 0.6667, 0.13], ["C", 0.3333, 0.0, 0.13], ["C", 0.1667, 0.1667, 0.13], ["C", 0.3333, 0.5, 0.13], ["C", 0.5, 0.8333, 0.13], ["C", 0.5, 0.3333, 0.13], ["C", 0.6667, 0.6667, 0.13], ["C", 0.8333, 0.0, 0.13], ["C", 0.6667, 0.1667, 0.13], ["C", 0.8333, 0.5, 0.13], ["C", 0.0, 0.8333, 0.13], ["C", 0.0, 0.3333, 0.13], ["Si", 0.1667, 0.6667, 0.1733], ["Si", 0.3333, 0.0, 0.1733], ["Si", 0.1667, 0.1667, 0.1733], ["Si", 0.3333, 0.5, 0.1733], ["Si", 0.5, 0.8333, 0.1733], ["Si", 0.5, 0.3333, 0.1733], ["Si", 0.6667, 0.6667, 0.1733], ["Si", 0.8333, 0.0, 0.1733], ["Si", 0.6667, 0.1667, 0.1733], ["Si", 0.8333, 0.5, 0.1733], ["Si", 0.0, 0.8333, 0.1733], ["Si", 0.0, 0.3333, 0.1733], ["C", 1.0, 0.5, 0.1876], ["C", 0.1667, 0.8333, 0.1876], ["C", 0.0, 0.0, 0.1876], ["C", 0.1667, 0.3333, 0.1876], ["C", 0.3333, 0.6667, 0.1876], ["C", 0.3333, 0.1667, 0.1876], ["C", 0.5, 0.5, 0.1876], ["C", 0.6667, 0.8333, 0.1876], ["C", 0.5, 1.0, 0.1876], ["C", 0.6667, 0.3333, 0.1876], ["C", 0.8333, 0.6667, 0.1876], ["C", 0.8333, 0.1667, 0.1876], ["Si", 1.0, 0.5, 0.2311], ["Si", 0.1667, 0.8333, 0.2311], ["Si", 0.0, 0.0, 0.2311], ["Si", 0.1667, 0.3333, 0.2311], ["Si", 0.3333, 0.6667, 0.2311], ["Si", 0.3333, 0.1667, 0.2311], ["Si", 0.5, 0.5, 0.2311], ["Si", 0.6667, 0.8333, 0.2311], ["Si", 0.5, 1.0, 0.2311], ["Si", 0.6667, 0.3333, 0.2311], ["Si", 0.8333, 0.6667, 0.2311], ["Si", 0.8333, 0.1667, 0.2311], ["C", 0.1667, 0.6667, 0.2456], ["C", 0.3333, 0.0, 0.2456], ["C", 0.1667, 0.1667, 0.2456], ["C", 0.3333, 0.5, 0.2456], ["C", 0.5, 0.8333, 0.2456], ["C", 0.5, 0.3333, 0.2456], ["C", 0.6667, 0.6667, 0.2456], ["C", 0.8333, 0.0, 0.2456], ["C", 0.6667, 0.1667, 0.2456], ["C", 0.8333, 0.5, 0.2456], ["C", 0.0, 0.8333, 0.2456], ["C", 0.0, 0.3333, 0.2456], ["H", 0.1667, 0.6667, 0.2701], ["H", 0.3333, 0.0, 0.2701], ["H", 0.1667, 0.1667, 0.2701], ["H", 0.3333, 0.5, 0.2701], ["H", 0.5, 0.8333, 0.2701], ["H", 0.5, 0.3333, 0.2701], ["H", 0.6667, 0.6667, 0.2701], ["H", 0.8333, 0.0, 0.2701], ["H", 0.6667, 0.1667, 0.2701], ["H", 0.8333, 0.5, 0.2701], ["H", 0.0, 0.8333, 0.2701], ["H", 0.0, 0.3333, 0.2701], ["O", 0.1429, 0.3923, 0.7227], ["O", 0.3505, 0.6184, 0.9024], ["O", 0.7159, 0.7294, 0.7385], ["Zr", 0.6648, 0.0778, 0.6985], ["O", 0.7046, 0.7628, 0.9116], ["O", 0.8282, 0.6762, 0.6656], ["O", 0.8522, 0.6206, 0.8575], ["O", 0.1638, 0.8669, 0.9607], ["O", 0.1544, 0.2574, 0.785], ["O", 0.1417, 0.7371, 0.837], ["Zr", 0.8044, 0.4045, 0.8809], ["Zr", 0.8168, 0.8158, 0.6941], ["O", 0.9866, 0.8191, 0.7201], ["O", 0.3863, 0.662, 0.7315], ["Zr", 0.146, 0.0091, 0.9305], ["O", 0.371, 0.161, 0.7894], ["Ga", 0.9983, 0.4009, 0.7451], ["Ga", 0.7132, 0.9191, 0.7541], ["O", 0.3426, 0.1662, 0.6688], ["O", 0.1493, 0.3479, 0.8963], ["O", 0.5949, 0.2347, 0.9033], ["O", 0.2511, 0.4803, 0.837], ["Ga", 0.3254, 0.1533, 0.8617], ["O", 0.6662, 0.3104, 0.8414], ["Zr", 0.1881, 0.9836, 0.7004], ["Zr", 0.2079, 0.9256, 0.81], ["O", 0.456, 0.4727, 0.7855], ["O", 0.8369, 0.2337, 0.896], ["O", 0.0928, 0.989, 0.7808], ["Zr", 0.1519, 0.4861, 0.9269], ["O", 0.0032, 0.5201, 0.9612], ["O", 0.1506, 0.0489, 0.8401], ["Zr", 0.4737, 0.0879, 0.7557], ["O", 0.8166, 0.1559, 0.9614], ["O", 0.5095, 0.503, 0.9635], ["Zr", 0.0042, 0.0751, 0.8124], ["O", 0.5821, 0.9759, 0.7404], ["O", 0.3458, 0.8924, 0.783], ["O", 0.5835, 0.196, 0.7159], ["Zr", 0.5046, 0.6551, 0.9341], ["O", 0.8379, 0.1572, 0.6652], ["Ga", 0.2212, 0.164, 0.7597], ["O", 0.6754, 0.8339, 0.6664], ["Zr", 0.803, 0.2417, 0.8163], ["O", 0.432, 0.774, 0.8426], ["Zr", 0.6577, 0.1134, 0.9294], ["O", 0.7496, 0.4935, 0.7194], ["Ga", 0.2737, 0.4418, 0.7964], ["O", 0.6575, 0.0307, 0.8361], ["O", 0.3314, 0.6403, 0.6682], ["Zr", 0.5076, 0.3354, 0.6979], ["O", 0.6666, 0.8237, 0.964], ["O", 0.9901, 0.9958, 0.9626], ["Ga", 0.84, 0.4333, 0.6918], ["O", 0.3281, 0.1766, 0.9608], ["O", 0.3759, 0.0203, 0.8477], ["Zr", 0.8364, 0.7807, 0.876], ["O", 0.8109, 0.0137, 0.7895], ["O", 0.8661, 0.2885, 0.7138], ["O", 0.0127, 0.5373, 0.9041], ["O", 0.9931, 0.5015, 0.6668], ["O", 0.498, 0.4746, 0.6657], ["Zr", 0.8788, 0.6517, 0.7513], ["Ga", 0.4958, 0.9577, 0.8625], ["Ga", 0.8332, 0.8327, 0.944], ["O", 0.9592, 0.1931, 0.8413], ["O", 0.0253, 0.7292, 0.7879], ["O", 0.5166, 0.0018, 0.6662], ["O", 0.1597, 0.3564, 0.961], ["O", 0.2354, 0.5917, 0.7868], ["O", 0.4402, 0.4609, 0.721], ["O", 0.1699, 0.3291, 0.6668], ["Ga", 0.2451, 0.6505, 0.8286], ["O", 0.9958, 0.9978, 0.6684], ["Ga", 0.9294, 0.6113, 0.9335], ["O", 0.8166, 0.0056, 0.7165], ["Ga", 0.3169, 0.5148, 0.6984], ["O", 0.1106, 0.1167, 0.722], ["O", 0.506, 0.0052, 0.962], ["Zr", 0.41, 0.5171, 0.8676], ["O", 0.5732, 0.7659, 0.7808], ["O", 0.039, 0.5903, 0.7386], ["O", 0.8364, 0.6765, 0.9642], ["O", 0.3612, 0.1788, 0.7314], ["Ga", 0.5147, 0.6061, 0.7522], ["Ga", 0.9799, 0.188, 0.8842], ["O", 0.9804, 0.0213, 0.8986], ["O", 0.4212, 0.3413, 0.8463], ["Zr", 0.5615, 0.3503, 0.8075], ["Zr", 0.5127, 0.3292, 0.9305], ["O", 0.559, 0.9483, 0.9006], ["O", 0.932, 0.3232, 0.7813], ["O", 0.7554, 0.5283, 0.7915], ["O", 0.6091, 0.6721, 0.8541], ["O", 0.4782, 0.4737, 0.9073], ["O", 0.3108, 0.151, 0.9035], ["O", 0.292, 0.9085, 0.7265], ["O", 0.6463, 0.3129, 0.9627], ["O", 0.9796, 0.7984, 0.9148], ["Zr", 0.2595, 0.7289, 0.7498], ["Zr", 0.6423, 0.8404, 0.8229], ["O", 0.3399, 0.6545, 0.9611], ["O", 0.1684, 0.8551, 0.6661], ["O", 0.8507, 0.8883, 0.837], ["O", 0.6728, 0.3383, 0.6659], ["Zr", 0.0123, 0.2015, 0.6978], ["Ga", 0.9368, 0.6024, 0.8214], ["O", 0.7472, 0.5024, 0.914], ["O", 0.6345, 0.2223, 0.7852], ["O", 0.934, 0.4387, 0.8379]]}, "definitions": "The barrier for holes is the channel's valence edge less the insulator's, and that for electrons is the insulator's conduction edge less the channel's. By our own rule, the glass's valence edge passes over one filled level for every 20 anions, which in oxides usually puts it 0.2 to 0.7 eV under the highest, and with nitrogen can put it further. Its conduction edge passes over up to as many empty levels that are spread over fewer than ten atoms.", "run_times": ["r²SCAN and HSE06 on the channel's crystal (8 atoms): 8 s on 16 vCPUs (Intel Xeon).", "melt, quench and vibrations of the glass with PET-MAD, 6 runs (112 atoms): 2,018 to 3,136 s each on 4 vCPUs (AMD EPYC).", "r²SCAN relaxation of the glass in the DFT code, 6 runs (112 atoms): 100 to 1,210 s each on 16 vCPUs (AMD EPYC, Intel Xeon).", "levels of the glass in the DFT code, once with HSE06 and twice with dielectric-dependent PBE0, 6 runs (112 atoms): 332 to 694 s each on 16 vCPUs (AMD EPYC, Intel Xeon).", "melt and quench of the insulator on the channel with PET-MAD, 10 runs (278 atoms): 1,293 to 3,552 s each on 16 vCPUs (AMD EPYC).", "r²SCAN relaxation of the stack in the DFT code, 10 runs (374 atoms): 189 to 308 s each on 16 vCPUs (AMD EPYC, Intel Xeon)."]}